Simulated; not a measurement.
{"formula": "RhAu6Zn12", "space_group": "R-3m", "property": "electric field gradients and quadrupole couplings", "method": {"name": "r²SCAN", "program": "dft", "known_error": "These runs use's own PAW data, which differ from the ground state's."}, "notes": ["The gradients are for atoms at rest. Vzz is the tensor's principal value of largest size. A coupling is the size of eQVzz/h, for the isotope's tabulated quadrupole moment Q (Stone, IAEA, INDC(NDS)-0833, 2021). A site's number counts its element's sites in the structure's order.", "Spin–orbit coupling is left out, which can move the gradients at and beside Au. In our tests it moved some heavy elements' by next to nothing, and Bi's in Bi₂Se₃ by over half."], "caution": "Some of these results are doubtful; see the notes after them.", "structure": {"cell": {"a": 10.051, "c": 10.509}, "sites": [["Rh", "3a", 0, 0, 0], ["Au", "18h", 0.1596, 0.8404, 0.0575], ["Zn", "18h", 0.0917, 0.9083, 0.8147], ["Zn", "18h", 0.099, 0.901, 0.392]], "relaxed_in": "r²SCAN", "starting_structure": "a calculated one from the Alexandria database"}, "values": {"sites": {"Rh": {"Vzz_1e21_V_per_m2": null}, "Au": {"Vzz_1e21_V_per_m2": -22.5, "asymmetry": 0.58, "Vzz_axis": "at right angles to c (towards a neighbouring Rh)", "isotope": "197Au", "quadrupole_coupling_size_MHz": 297, "highest_NQR_line_MHz": 157}, "Zn1": {"Vzz_1e21_V_per_m2": -7.05, "asymmetry": 0.04, "isotope": "67Zn", "quadrupole_coupling_size_MHz": 20.8, "highest_NQR_line_MHz": 6.24}, "Zn2": {"Vzz_1e21_V_per_m2": -4.09, "asymmetry": 0.97, "isotope": "67Zn", "quadrupole_coupling_size_MHz": 12.1, "highest_NQR_line_MHz": 3.21}}}, "ground_state": {"method": "r²SCAN", "program": "dft", "energy_above_hull_meV_per_atom": 91, "magnetic_order": "none"}, "notes_on_the_results": {"notes": ["In 10²¹ V/m², Vzz comes out as −0.39 (asymmetry 0.00) at Rh. That isn't given as a value, since it changes much with the k-points.", "By Löwdin's projections in the DFT code, Au's d orbitals hold 9.78 electrons, and dxy + dx²−y² − (dxz + dyz)/2 − dz² is +0.04, with z along the axis of Vzz. These counts move charge from anions to cations, so they compare only between sites with like neighbours, and to about 0.03 electron. A positive imbalance makes Vzz more positive, but uneven p orbitals, which aren't counted, often outweigh it.", "The gradient at Au is less sure than the known error says. Those of linear gold(I) were 11 to 38% too small, and those of square-planar gold(III) up to 1.9 mm/s off, most of all where the measured one is near zero.", "At Zn1 and Zn2, a coarser mesh of k-points may change the gradient by up to a quarter, or by 0.04 × 10²¹ V/m² where it is small.", "Where the asymmetry is near 1, Vzz's sign and axis say little."]}, "run_times": {"this_property": ["r²SCAN single point with electric field gradients (19 atoms, 686 k-points): 2.4 min on 4 vCPUs (Intel Xeon).", "r²SCAN single point with electric field gradients on a coarser k-mesh as a check (19 atoms, 275 k-points): 69 s on 4 vCPUs (Intel Xeon).", "r²SCAN single point (19 atoms, 275 k-points): 12 s on 16 vCPUs (AMD EPYC).", "Together these used 17 vCPU-minutes."]}}